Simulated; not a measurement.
{"formula": "Sm4GaSbS9", "space_group": "Aea2", "property": "the gap and the moments in a hybrid functional", "method": {"name": "a hybrid functional, starting from the crystal as relaxed in r²SCAN", "program": "dft", "settings": {"hybrid": "PBE0"}, "run_in": "PBE0", "as_run": ["The DFT code calculated the crystal as relaxed in r²SCAN, with no atom moved, in PBE0, which has 25% exact exchange at every range, with the rest of exchange and correlation from PBE."], "in_general": "Bands and any moments are made self-consistent in the hybrid from the ground state's magnetic order, with atoms held and without spin–orbit coupling. The less a crystal screens, the more exact exchange it needs. In our tests against 125 nonmagnetic solids' measured gaps, HSE06 was mostly nearer where PBE0 gave under 5 eV, which averaged 0.5 too wide. PBE0 was nearer above. Beyond 6.5 eV both fell short. The DFT code gives the levels and the moments, and our own scripts find the band edges among them.", "caveats": ["The 4f electrons of Sm are held in the core, so these bands lack their levels, some of which may really lie inside a gap.", "Our PAW files hold the 4f electrons of Sm in the core, as those of a trivalent ion, so its 4f moments and levels are left out unless a method treats that shell by name."]}, "notes": ["The DFT code calculated the crystal as relaxed in r²SCAN, with no atom moved, in PBE0, which has 25% exact exchange at every range, with the rest of exchange and correlation from PBE.", "The 4f electrons of Sm are held in the core, so these bands lack their levels, some of which may really lie inside a gap."], "values": {"band_gap_by_PBE0_in_eV": 3.77}, "structure": {"cell": {"a": 13.695, "b": 14.084, "c": 14.335}, "sites": [["Sm", "8b", 0.1, 0.1726, 0], ["Sm", "8b", 0.1042, 0.1105, 0.45], ["Sm", "8b", 0.1836, 0.1663, 0.7178], ["Sm", "8b", 0.1864, 0.391, 0.4904], ["Ga", "8b", 0.0917, 0.3956, 0.2271], ["Sb", "8b", 0.1137, 0.4218, 0.7636], ["S", "4a", 0, 0, 0.0067], ["S", "4a", 0, 0, 0.6375], ["S", "8b", 0.0081, 0.1922, 0.8203], ["S", "8b", 0.0692, 0.2533, 0.5752], ["S", "8b", 0.0806, 0.0927, 0.2533], ["S", "8b", 0.1001, 0.4094, 0.9342], ["S", "8b", 0.1883, 0.303, 0.1328], ["S", "8b", 0.1986, 0.4863, 0.3133], ["S", "8b", 0.2454, 0.2332, 0.3853], ["S", "8b", 0.2473, 0.0581, 0.0702]], "relaxed_in": "r²SCAN", "starting_structure": "a measured one from the Crystallography Open Database"}, "notes_on_the_results": {"notes": ["Band gap (PBE0): 3.77 eV, indirect, from a point near k = (0.33, 0, 0) to Γ. At their nearest, the two edges' k-points lie 0.15 Å⁻¹ apart. The least direct gap is 3.81 eV, at a point near k = (0.33, 0, 0). r²SCAN's own gap is 2.57 eV, from a point near k = (0.33, 0, 0) to the zone-boundary point k = (0, 0, 1), and its least direct gap is 2.61 eV. Here k is in the reciprocal axes of the conventional cell."]}, "run_times": {"this_calculation": ["PBE0 single point with band energies (60 atoms, 4 k-points, bands at 4 k-points): 25 min on 32 vCPUs (AMD EPYC)."]}}